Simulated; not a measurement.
{"formula": "Fe13Co2", "space_group": "C2/m", "property": "orbital make-up of the electronic states", "method": {"name": "r²SCAN, with Löwdin's projections of the states", "program": "our DFT code", "known_error": "In our tests on 61 crystals, our DFT code and VASP agreed within 0.05 eV on a centre and 1 point on a share nine times in ten, but another choice of orbitals often changes a share by 10 to 60% of itself, and typically moves a centre by 0.1 eV, or by 0.3 for an early metal's d and 0.7 for a metal's p."}, "notes": ["Our DFT code projects the states on free atoms' orbitals, made orthogonal by Löwdin's method, and our own script averages over energy, so counts and shares are approximate.", "A shell's centre is the mean energy of the middle 80% of its filled states, over all its element's atoms, and its marks are the means around their 10% and 90% points. Its count includes its share of the bonds, so a formally empty shell has one too.", "Energies are from the Fermi level, and states are counted down to −12 eV. A shell may have gaps between its marks, so its centre is a mean and needn't be a level. Weight in a distant band can pull a mark far out, and the centre too.", "Densities of states are of both spins, and are converged to about 5%, except beside narrow peaks and in dips. Those at the Fermi level are averaged over about 0.1 eV, so beside a steep edge they take in its tail.", "The rest of the states lies in shells that aren't named, such as most elements' outer s, or in no orbital, as between the atoms. Most metals' empty p shells aren't projected on, so their neighbours' counts and shares take in part of that weight.", "The remaining notes are on the crystal's structure and ground state.", "r²SCAN puts the magnetic metals Cr, Fe and Co too low in energy beside many of their compounds, so one that has been made can seem unstable, most of all where that element is among its competing phases.", "r²SCAN can give a metal moments that are too large, or that the real one lacks, and can choose the wrong order."], "values": {"filled_shells": {"Fe 3d": {"electrons_per_atom": 6.8, "centre_eV": -2.38, "lower_mark_eV": -4.5, "upper_mark_eV": -0.7}, "Co 3d": {"electrons_per_atom": 7.8, "centre_eV": -2.53, "lower_mark_eV": -4.5, "upper_mark_eV": -1.1}}, "states_at_the_fermi_level_per_eV_per_atom": 0.67, "mean_states_per_eV_per_atom_in_ranges_from_the_fermi_level": {"−1.5 to 0 eV": 1.39, "−0.3 to 0 eV": 0.72, "0 to 0.3 eV": 0.45, "0 to 1.5 eV": 0.49}, "shares_at_the_fermi_level_percent": {"Fe 3d": 84, "Co 3d": 6, "the rest": 11}, "states_at_the_fermi_level_per_eV_per_atom_of_its_element": {"Fe 3d": 0.65, "Co 3d": 0.29}}, "structure": {"cell": {"a": 12.072, "b": 4.029, "c": 7.426, "beta": 105.92}, "sites": [["Fe", "2a", 0, 0, 0], ["Fe", "4i", 0.0681, 0, 0.3991], ["Fe", "4i", 0.1313, 0, 0.7981], ["Fe", "4i", 0.2677, 0, 0.6049], ["Fe", "4i", 0.3318, 0, 0.999], ["Fe", "4i", 0.3981, 0, 0.3991], ["Fe", "4i", 0.469, 0, 0.8014], ["Co", "4i", 0.1998, 0, 0.1993]], "relaxed_in": "r²SCAN", "starting_structure": "a calculated one from the Alexandria database"}, "ground_state": {"method": "r²SCAN", "program": "our DFT code", "energy_above_hull_meV_per_atom": 7, "magnetic_order": "ferromagnetic"}, "notes_on_the_results": {"notes": ["Within 1.5 eV of the Fermi level the density of states, per eV and atom and averaged over about 0.1 eV, is highest (2.10) at the lower end of that range. Within 1.5 eV of the Fermi level it is lowest (0.27) at +0.55 eV."]}, "run_times": {"this_property": ["Our DFT code, r²SCAN single point with density of states (15 atoms, 405 k-points, 2,601-point k-mesh for the density of states, spin-polarised): 4.5 min on 16 vCPUs (AMD EPYC)."]}}